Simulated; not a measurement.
{"molecule": "BiI", "what": "The cross section and rate for the ionisation of bismuth monoiodide by electrons, with its polarisability, in the gas", "formula": "BiI", "about": "Each species is calculated as one molecule in vacuum, in its lowest form found. Molecules are chosen to fill series, and some have never been made.", "series": ["The ions of MI, in the gas", "The ions of BiX, in the gas", "The ions of BiIₙ, in the gas"], "method": {"structure": "The lowest form found of the neutral, a triplet, from starts that the learned potential OrbMol-v2 proposed. It was relaxed in ωB97X-D3(BJ), in PySCF.", "cross_section": "The binary-encounter-Bethe (BEB) model of Kim and Rudd (Phys. Rev. A 50, 3954), a formula with no fitted constant, on the binding and kinetic energies of Hartree–Fock orbitals from PySCF 2.15.1. Those are in def2-TZVP. The level with the largest share (89%) of the orbital that ωB97X-D3(BJ)'s ion lacks is moved to ωB97M-V's vertical ionisation energy, as is any that lies above that, and the others keep Hartree–Fock's energies, which are often too deep. The rates depend strongly on those levels, so they're rougher than the peak. It's the total over all the ions that a collision gives, but leaves out excitation followed by autoionisation. Orbitals of like energies are listed together. Atoms beyond Ne have that basis uncontracted, and SBKJC core potentials, after Huo and Kim (Chem. Phys. Lett. 319, 576). Ionisation from those cores is left out.", "on_G₀W₀'s_levels": "The same sum, on ωB97X-D3(BJ)'s orbitals in that basis, with their binding energies from PySCF's G₀W₀ (density-fitted, by analytic continuation), and with no level moved. Each estimates a band of the photoelectron spectrum, without spin–orbit coupling, though beyond about 20 eV a real band often breaks up into satellites. Levels that DFT puts deeper than 40 eV only keep DFT's energies, and are marked so. A level's make-up is Löwdin's, in the free atoms' orbitals. Each spin has levels of its own, which only roughly stand for the ion's multiplets.", "dipole_and_polarisability": "ωB97M-V without its VV10 term, in PySCF, with all electrons in x2c-TZVPPall and diffuse functions. The polarisability is the electronic part alone, from the dipole in small static fields."}, "checks_against_measurements": ["On 13 measured peak cross sections of main-group molecules (etchants, CO2 and halides of Si, Ga, Ge and Sn), BEB on Hartree–Fock's levels is off by a mean of 1.54 Å² (20.6%), and it misses the limits that were set beforehand (20% in values, 50% in their differences, and 85% of those with the right sign). Its mean signed error is -9.8%, and its largest is 3.71 Å². Its differences between related molecules are 38% off, and 10 of the 11 that are clearly not zero have the right sign. On those 13, BEB on G₀W₀'s levels is off by 22.7%, and misses the limits too. On 7 more (alcohols, oxides of nitrogen and C2H2), which are too few to judge, the two are off by 12.5% and 20.6%, or 16.1% and 19.5% with a rough value for SiMe4.", "The rates, and the cross sections away from the peak, aren't checked.", "On 240 measured photoelectron bands up to 20 eV, of 50 small closed-shell molecules with no metal (matched in order), G₀W₀ is off by a mean of 0.24 eV (1.6%) and at most 1.0 eV, which passes the limit of 3% that was set beforehand. On 58 measured first bands of closed shells, many with heavy atoms, G₀W₀ is off by a mean of 0.15 eV (1.3%) and at most 0.5 eV, which passes the limit of 3% that was set beforehand. Radicals' aren't checked.", "On 16 measured polarisabilities (of hydrides, halides, three metallocenes and OsO4), ωB97M-V is off by a mean of 0.31 Å³ (3.6%), which passes the limit of 6% that was set beforehand, as do its trends. It had no case like this one, so this counts as unchecked."], "vertical_ionisation_energy_eV": {"ωB97M-V": 7.83, "PBE0-D3(BJ)": 7.79, "r²SCAN-D4": 7.81, "B2GP-PLYP-D3(BJ)": 7.69, "CCSD(T)": 7.7}, "Hartree–Fock_orbitals_[binding_eV,kinetic_eV,electrons]": [[8.4, 11.5, 2, "moved to the ionisation energy"], [10.1, 12.2, 2], [10.6, 12.7, 1], [10.8, 10.9, 2], [11.0, 12.3, 1], [17.5, 9.7, 1], [20.8, 10.0, 1], [24.4, 9.1, 2]], "BEB_cross_section_Å²": {"8 eV": 0.0679, "10 eV": 0.892, "12 eV": 2.42, "15 eV": 4.77, "20 eV": 7.42, "30 eV": 10.1, "50 eV": 11.1, "70 eV": 10.5, "100 eV": 9.39, "200 eV": 6.59, "500 eV": 3.52, "1000 eV": 2.05}, "its_peak": {"eV": 48, "Å²": 11.1}, "BEB_rate_coefficient_for_Maxwellian_electrons_m³_per_s": {"kT = 2 eV": {"value": 1.2e-15, "with_the_methods'_highest_and_lowest_ionisation_energies": [1.2e-15, 1.3e-15]}, "kT = 3 eV": {"value": 6.8e-15, "with_the_methods'_highest_and_lowest_ionisation_energies": [6.8e-15, 7.1e-15]}, "kT = 5 eV": {"value": 3.1e-14, "with_the_methods'_highest_and_lowest_ionisation_energies": [3.1e-14, 3.2e-14]}, "kT = 10 eV": {"value": 1.1e-13, "with_the_methods'_highest_and_lowest_ionisation_energies": [1.1e-13, 1.2e-13]}}, "on_G₀W₀'s_levels": {"G₀W₀_levels_[binding_eV,kinetic_eV,electrons,make-up]": [[8.1, 11.3, 2, "75% Bi 6p, 24% I 5p"], [9.8, 12.2, 2, "93% I 5p"], [10.3, 11.4, 2, "76% I 5p, 23% Bi 6p"], [10.6, 12.7, 1, "62% I 5p, 26% Bi 6p"], [10.9, 12.6, 1, "62% I 5p, 29% Bi 6p"], [16.9, 9.9, 1, "78% Bi 6s"], [18.6, 10.2, 1, "70% Bi 6s, 22% I 5s"], [21.2, 9.2, 2, "76% I 5s"]], "BEB_cross_section_Å²": {"10 eV": 0.752, "12 eV": 2.43, "15 eV": 4.83, "20 eV": 7.55, "30 eV": 10.4, "50 eV": 11.4, "70 eV": 10.9, "100 eV": 9.69, "200 eV": 6.78, "500 eV": 3.62, "1000 eV": 2.11}, "its_peak": {"eV": 48, "Å²": 11.5}, "BEB_rate_coefficient_for_Maxwellian_electrons_m³_per_s": {"kT = 2 eV": 1.1e-15, "kT = 3 eV": 6.6e-15, "kT = 5 eV": 3.1e-14, "kT = 10 eV": 1.2e-13}, "agreement": "Its first level, at 8.13 eV, is within 1% of ωB97M-V's vertical ionisation energy without its spin–orbit shift. Its peak is 3% above that on Hartree–Fock's levels, and its rate at kT = 3 eV is 2% below theirs."}, "in_ωB97M-V": {"dipole_moment_D": 2.32, "mean_polarisability_Å³": 12.6}, "atoms_in_ωB97X-D3(BJ)_Å": "Bi 0.000 0.000 0.000; I -2.531 -0.667 0.720", "run_times": ["ωB97X-D3(BJ) relaxations of a neutral species, with its vibrations, and its single points in four functionals and with spin–orbit coupling, and its ions at that structure, its Hartree–Fock orbitals and its dipole in small fields, in PySCF (2 atoms): 396 s on 4 vCPUs (AMD EPYC).", "ωB97X-D3(BJ) single points of a neutral and its cation, with the neutral's Hartree–Fock orbitals and G0W0 levels, in PySCF (2 atoms): 22 s on 4 vCPUs (AMD EPYC)."]}